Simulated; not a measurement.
{"formula": "Ta6SnSb", "space_group": "Pm-3", "property": "orbital make-up of the electronic states", "method": {"name": "r²SCAN, with Löwdin's projections of the states", "program": "our DFT code", "known_error": "In our tests on 61 crystals, our DFT code and VASP agreed within 0.05 eV on a centre and 1 point on a share nine times in ten, but another choice of orbitals often changes a share by 10 to 60% of itself, and typically moves a centre by 0.1 eV, or by 0.3 for an early metal's d and 0.7 for a metal's p."}, "notes": ["Our DFT code projects the states on free atoms' orbitals, made orthogonal by Löwdin's method, and our own script averages over energy, so counts and shares are approximate.", "A shell's centre is the mean energy of the middle 80% of its filled states, over all its element's atoms, and its marks are the means around their 10% and 90% points. Its count includes its share of the bonds, so a formally empty shell has one too.", "Energies are from the Fermi level, and states are counted down to −17 eV. A shell may have gaps between its marks, so its centre is a mean and needn't be a level. Weight in a distant band can pull a mark far out, and the centre too.", "Densities of states are of both spins, and are converged to about 5%, except beside narrow peaks and in dips. Those at the Fermi level are averaged over about 0.1 eV, so beside a steep edge they take in its tail.", "The rest of the states lies in shells that aren't named, such as most elements' outer s, or in no orbital, as between the atoms. Most metals' empty p shells aren't projected on, so their neighbours' counts and shares take in part of that weight.", "These states are calculated without spin–orbit coupling, which would split Sb 5p, Sn 5p and Ta 5d."], "values": {"filled_shells": {"Ta 5d": {"electrons_per_atom": 4.1, "centre_eV": -1.94, "lower_mark_eV": -4.9, "upper_mark_eV": -0.3}, "Sn 5s": {"electrons_per_atom": 1.2, "centre_eV": -8.71, "lower_mark_eV": -9.2, "upper_mark_eV": -5.1}, "Sn 5p": {"electrons_per_atom": 3.0, "centre_eV": -3.59, "lower_mark_eV": -5.9, "upper_mark_eV": -1.2}, "Sb 5s": {"electrons_per_atom": 1.4, "centre_eV": -10.94, "lower_mark_eV": -11.4, "upper_mark_eV": -7.2}, "Sb 5p": {"electrons_per_atom": 3.4, "centre_eV": -4.56, "lower_mark_eV": -6.2, "upper_mark_eV": -1.8}}, "states_at_the_fermi_level_per_eV_per_atom": 0.74, "mean_states_per_eV_per_atom_in_ranges_from_the_fermi_level": {"−1.5 to 0 eV": 1.0, "−0.3 to 0 eV": 1.16, "0 to 0.3 eV": 0.42, "0 to 1.5 eV": 0.37}, "shares_at_the_fermi_level_percent": {"Ta 5d": 89, "Sn 5p": 2, "Sb 5p": 1, "the rest": 8}, "states_at_the_fermi_level_per_eV_per_atom_of_its_element": {"Ta 5d": 0.88, "Sn 5s": 0.011, "Sn 5p": 0.097, "Sb 5s": 0.007, "Sb 5p": 0.07}}, "structure": {"cell": {"a": 5.282}, "sites": [["Ta", "6f", 0.2511, 0, 0.5], ["Sn", "1a", 0, 0, 0], ["Sb", "1b", 0.5, 0.5, 0.5]], "relaxed_in": "r²SCAN", "starting_structure": "a calculated one from the Open Quantum Materials Database"}, "ground_state": {"method": "r²SCAN", "program": "our DFT code", "energy_above_hull_meV_per_atom": 0, "magnetic_order": "none"}, "notes_on_the_results": {"notes": ["Within 1.5 eV of the Fermi level the density of states, per eV and atom and averaged over about 0.1 eV, is highest (1.24) at −0.35 eV. It stays above half of that from −1.03 to +0.03 eV. Within 1.5 eV of the Fermi level it is lowest (0.22) at +0.45 eV."]}, "run_times": {"this_property": ["Our DFT code, r²SCAN single point with density of states (8 atoms, 7×7×7 k-mesh, 13×13×13 k-mesh for the density of states): 28 s on 4 vCPUs (AMD EPYC)."]}}